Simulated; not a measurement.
{"formula": "KCuCl3", "space_group": "P2_1/c", "property": "phonon spectrum", "method": {"name": "harmonic phonons by finite displacements in r²SCAN", "program": "The DFT code for the forces and phonopy 4.13 for the interpolation, with our own scripts for the force constants and sums", "known_error": "In our tests of r²SCAN on magnetic insulators, mostly with a U, the highest optical frequency at Γ, without any longitudinal shift, was typically 1% from the measured one and at worst 35% (17 crystals), and the entropy, which lacks the spins' part, up to 22% too low (4)."}, "notes": ["The force constants are from frozen waves at 8 distinct wavevectors, on a superlattice that is at least 8 Å across.", "The LO–TO splitting is from Born charges and ε∞ found by perturbation theory with PBEsol+U, on the crystal as relaxed in PBEsol+U, with a U of 7 eV on Cu, so the longitudinal modes and the highest frequency are less sure than the rest.", "On a superlattice under 10 Å across the displacements may be off by 5% or more, since it has few of the long waves on which they rest.", "The sums over the modes are given whether or not the crystal survives to each temperature, and leave out anharmonicity, thermal expansion and the spins' part.", "An instability between the calculated wavevectors could be missed, as could a weak one to a uniform strain.", "The Debye temperature is that of a Debye spectrum with the same mean frequency, and can lie far from the usual one, which rests on the sound waves.", "The dispersion's lines are in the reciprocal axes of the conventional cell, and run from Γ up to the wave that doubles the primitive cell. A point with * is interpolated, which is least sure for the lowest branches, and can make a real mode imaginary. At ζ = 0 the longitudinal modes have their shift for that direction. On a superlattice under 10 Å across, a low mode with * can be off by half or more, as one was in our test of HfVGe.", "Wavevectors q are in the reciprocal axes of the conventional cell.", "The remaining notes are on the crystal's structure and ground state.", "r²SCAN can choose the wrong magnetic order, or give one to a crystal that really has none."], "caution": "The crystal's structure or ground state is in some doubt; see the notes after the results.", "structure": {"cell": {"a": 4.058, "b": 13.79, "c": 8.744, "beta": 97.35}, "sites": [["K", "4e", 0.2186, 0.1698, 0.4426], ["Cu", "4e", 0.2421, 0.5496, 0.6575], ["Cl", "4e", 0.1776, 0.0983, 0.0336], ["Cl", "4e", 0.2739, 0.6989, 0.7629], ["Cl", "4e", 0.3227, 0.5085, 0.1784]], "relaxed_in": "r²SCAN", "starting_structure": "a measured one from the Crystallography Open Database"}, "values": {"has_imaginary_modes": false, "highest_frequency_cm-1": 312, "optical_frequencies_at_gamma_cm-1": [30, 44, 50, 52, 53, 60, 63, 66, 66, 69, 74, 79, 83, 87, 88, 88, 94, 94, 94, 100, 103, 104, 111, 114, 118, 123, 124, 128, 130, 131, 134, 144, 145, 150, 151, 151, 152, 185, 187, 191, 192, 197, 200, 201, 202, 263, 263, 269, 270, 272, 274, 284, 284, 291, 303, 307, 312], "frequencies_at_zone_boundary_cm-1": {"q = (0, 1/2, 0)": [19, 19, 27, 27, 42, 42, 53, 53, 58, 58, 63, 63, 76, 76, 82, 82, 86, 86, 90, 90, 98, 98, 103, 103, 105, 105, 117, 117, 125, 125, 131, 131, 132, 132, 144, 144, 147, 147, 162, 162, 186, 186, 195, 195, 197, 197, 200, 200, 263, 263, 269, 269, 273, 273, 284, 284, 306, 306, 311, 311], "q = (0, 0, 1/2)": [32, 32, 35, 35, 40, 40, 50, 50, 58, 58, 65, 65, 72, 72, 79, 79, 90, 90, 91, 91, 102, 102, 109, 109, 112, 112, 116, 116, 121, 121, 130, 130, 132, 132, 141, 141, 146, 146, 152, 152, 191, 191, 195, 195, 197, 197, 203, 203, 264, 264, 268, 268, 279, 279, 287, 287, 296, 296, 311, 311], "q = (0, 1/2, 1/2)": [32, 32, 38, 38, 40, 40, 50, 50, 53, 53, 69, 69, 69, 69, 80, 80, 89, 89, 95, 95, 102, 102, 107, 107, 110, 110, 117, 117, 121, 121, 127, 127, 137, 137, 138, 138, 146, 146, 152, 152, 192, 192, 194, 194, 199, 199, 202, 202, 264, 264, 268, 268, 280, 280, 282, 282, 301, 301, 309, 309], "q = (1/2, 0, 0)": [38, 44, 45, 46, 58, 59, 66, 70, 71, 72, 79, 79, 81, 82, 85, 86, 87, 87, 94, 95, 97, 99, 105, 105, 105, 110, 116, 119, 134, 134, 134, 139, 143, 147, 148, 152, 152, 156, 176, 177, 180, 183, 188, 191, 194, 199, 200, 201, 262, 263, 270, 271, 277, 277, 288, 288, 292, 294, 303, 304], "q = (1/2, 1/2, 0)": [41, 41, 45, 45, 58, 58, 67, 67, 74, 74, 80, 80, 81, 81, 83, 83, 88, 88, 94, 94, 99, 99, 105, 105, 107, 107, 117, 117, 134, 134, 138, 138, 144, 144, 151, 151, 153, 153, 177, 177, 181, 181, 190, 190, 196, 196, 201, 201, 262, 262, 271, 271, 277, 277, 288, 288, 293, 293, 303, 303], "q = (1/2, 0, 1/2)": [44, 44, 56, 56, 58, 58, 65, 65, 70, 70, 71, 71, 76, 76, 88, 88, 91, 91, 97, 97, 97, 97, 100, 100, 109, 109, 125, 125, 130, 130, 137, 137, 140, 140, 152, 152, 162, 162, 172, 172, 180, 180, 191, 191, 195, 195, 202, 202, 262, 262, 270, 270, 281, 281, 284, 284, 293, 293, 303, 303], "q = (1/2, 1/2, 1/2)": [45, 45, 55, 55, 58, 58, 65, 65, 67, 67, 74, 74, 76, 76, 87, 87, 92, 92, 97, 97, 98, 98, 99, 99, 109, 109, 125, 125, 126, 126, 138, 138, 142, 142, 152, 152, 161, 161, 172, 172, 181, 181, 191, 191, 196, 196, 202, 202, 262, 262, 270, 270, 281, 281, 284, 284, 293, 293, 303, 303]}, "dispersion_cm-1": {"(ζ, 0, 0)": {"ζ = 0": [0, 0, 0, 30, 45, 50, 52, 53, 60, 63, 66, 66, 69, 74, 79, 83, 87, 88, 88, 94, 94, 99, 100, 103, 104, 111, 118, 123, 124, 128, 129, 130, 134, 134, 144, 145, 150, 151, 152, 154, 185, 187, 191, 193, 197, 201, 202, 203, 263, 263, 269, 270, 274, 284, 284, 287, 291, 303, 307, 312], "ζ = 1/4*": [31, 39, 42, 44, 46, 53, 60, 62, 64, 64, 73, 75, 79, 79, 82, 83, 88, 92, 93, 93, 96, 101, 102, 104, 114, 115, 117, 121, 125, 130, 131, 132, 134, 139, 142, 145, 152, 153, 164, 167, 187, 188, 192, 194, 194, 196, 202, 204, 262, 262, 267, 269, 280, 281, 283, 288, 291, 298, 304, 307], "ζ = 1/2": [38, 44, 45, 46, 58, 59, 66, 70, 71, 72, 79, 79, 81, 82, 85, 86, 87, 87, 94, 95, 97, 99, 105, 105, 105, 110, 116, 119, 134, 134, 134, 139, 143, 147, 148, 152, 152, 156, 176, 177, 180, 183, 188, 191, 194, 199, 200, 201, 262, 263, 270, 271, 277, 277, 288, 288, 292, 294, 303, 304]}, "(0, ζ, 0)": {"ζ = 0": [0, 0, 0, 31, 45, 50, 52, 53, 60, 64, 65, 66, 69, 74, 79, 83, 87, 88, 88, 94, 94, 100, 103, 103, 104, 111, 114, 118, 123, 124, 128, 130, 131, 135, 144, 145, 150, 151, 152, 165, 185, 188, 191, 192, 197, 200, 201, 202, 263, 263, 269, 270, 272, 275, 284, 284, 303, 306, 307, 312], "ζ = 1/4*": [10, 14, 22, 27, 39, 51, 53, 54, 56, 62, 62, 65, 73, 74, 80, 83, 86, 88, 89, 92, 96, 100, 102, 103, 104, 108, 116, 118, 124, 125, 129, 130, 131, 134, 144, 145, 148, 148, 157, 164, 185, 186, 193, 193, 198, 199, 201, 201, 263, 263, 269, 269, 272, 275, 284, 284, 304, 307, 308, 312], "ζ = 1/2": [19, 19, 27, 27, 42, 42, 53, 53, 58, 58, 63, 63, 76, 76, 82, 82, 86, 86, 90, 90, 98, 98, 103, 103, 105, 105, 117, 117, 125, 125, 131, 131, 132, 132, 144, 144, 147, 147, 162, 162, 186, 186, 195, 195, 197, 197, 200, 200, 263, 263, 269, 269, 273, 273, 284, 284, 306, 306, 311, 311]}, "(0, 0, ζ)": {"ζ = 0": [0, 0, 0, 30, 45, 50, 52, 53, 60, 63, 66, 66, 69, 77, 79, 83, 87, 88, 90, 94, 94, 100, 103, 104, 106, 111, 118, 118, 123, 124, 128, 130, 131, 134, 144, 145, 150, 151, 152, 157, 185, 187, 191, 192, 197, 201, 202, 203, 263, 263, 269, 270, 274, 284, 284, 285, 291, 303, 308, 312], "ζ = 1/4*": [18, 20, 29, 35, 40, 46, 52, 53, 56, 59, 62, 69, 70, 74, 76, 83, 88, 91, 92, 96, 98, 101, 104, 106, 107, 108, 119, 121, 121, 125, 126, 130, 132, 133, 143, 146, 147, 148, 151, 154, 188, 189, 192, 195, 197, 199, 202, 203, 263, 263, 268, 269, 275, 283, 286, 286, 293, 300, 309, 312], "ζ = 1/2": [32, 32, 35, 35, 40, 40, 50, 50, 58, 58, 65, 65, 72, 72, 79, 79, 90, 90, 91, 91, 102, 102, 109, 109, 112, 112, 116, 116, 121, 121, 130, 130, 132, 132, 141, 141, 146, 146, 152, 152, 191, 191, 195, 195, 197, 197, 203, 203, 264, 264, 268, 268, 279, 279, 287, 287, 296, 296, 311, 311]}}, "density_of_states": {"bin_width_cm-1": 20, "percent_of_modes": [0, 3, 9, 10, 14, 10, 9, 9, 2, 10, 3, 0, 0, 9, 7, 4]}, "mean_frequency_cm-1": 148, "mean_frequency_by_element_cm-1": {"K": 104, "Cu": 151, "Cl": 161}, "debye_temperature_of_the_mean_frequency_K": 283, "widest_gap_cm-1": 56, "branch_groups": [{"branches": 48, "range_cm-1": [0, 206], "kinetic_energy_percent": {"Cl": 57, "K": 25, "Cu": 18}}, {"branches": 12, "range_cm-1": [262, 312], "kinetic_energy_percent": {"Cl": 70, "Cu": 29}}], "zero_point_energy_meV_per_atom": 27.5, "vibrational_free_energy_meV_per_atom": {"50 K": 26, "100 K": 21, "200 K": -2, "298 K": -37, "600 K": -186, "1000 K": -443}, "vibrational_entropy_J_per_K_mol_atoms": {"50 K": 5.8, "100 K": 15.1, "200 K": 29.0, "298 K": 38.2, "600 K": 55.2, "1000 K": 67.8}, "isochoric_heat_capacity_J_per_K_mol_atoms": {"50 K": 9.6, "100 K": 17.2, "200 K": 22.3, "298 K": 23.7, "600 K": 24.6, "1000 K": 24.8}, "isochoric_specific_heat_at_298_K_J_per_g_K": 0.566, "mean_on_site_force_constant_N_per_m": {"K": 28, "Cu": 122, "Cl": 68}, "rms_displacement_along_one_axis_at_298_K_Å": {"K": 0.174, "Cu": 0.153, "Cl": 0.158}, "rms_displacement_along_one_axis_at_0_K_Å": {"K": 0.07, "Cu": 0.054, "Cl": 0.065}, "rms_displacement_by_axis_at_298_K_Å": {"K": {"a": 0.172, "b": 0.157, "c": 0.198}, "Cu": {"a": 0.176, "b": 0.13, "c": 0.16}, "Cl": {"a": 0.175, "b": 0.139, "c": 0.167}}}, "ground_state": {"method": "r²SCAN", "program": "dft", "energy_above_hull_meV_per_atom": 0, "magnetic_order": "antiferromagnetic"}, "notes_on_the_results": {"notes": ["The optical frequencies at Γ are without the shift of the longitudinal modes, which takes none above the highest.", "The zone's boundary is listed only where a wave doubles the cell. The softest mode there has 51% of its kinetic energy on Cl, 32% on Cu and 17% on K.", "The forces are those of its calculated antiferromagnetic order at 0 K.", "The remaining notes are on the crystal's structure and ground state.", "Only estimates put some other structures of this formula higher, so one may still be lower. They rest partly on stored DFT results in the DFT code's r²SCAN+rVV10, shifted by a fit to the scale of the DFT code's r²SCAN, and partly on structures that a learned potential relaxed, and DFT didn't.", "Without a U, the gap in r²SCAN of a compound with moments on an open d shell can be several times too narrow."]}, "run_times": {"this_property": ["r²SCAN single point, 139 runs (spin-polarised): from 21 s (20 atoms, 64 k-points) to 98 s (40 atoms, 32 k-points) on 16 vCPUs (AMD EPYC), summing to 2.4 h.", "PBEsol+U single point, 4 runs (20 atoms, spin-polarised): from 16 s (12 k-points, light settings) to 32 s (20 k-points) on 4 vCPUs (AMD EPYC), summing to 88 s.", "PBEsol+U single point (20 atoms, 108 k-points, spin-polarised): 28 s on 16 vCPUs (AMD EPYC).", "PBEsol+U search for the lowest filling of the orbitals, 2 runs (20 atoms, spin-polarised, light settings): 20 s (8 k-points) and 26 s (6 k-points) on 4 vCPUs (AMD EPYC).", "PBEsol+U relaxation (20 atoms, 20 k-points, spin-polarised, 6 steps): 25 s on 16 vCPUs (AMD EPYC).", "PBEsol+U single point with band energies, 3 runs (20 atoms, 108 k-points, spin-polarised): from 36 s (bands at 30 k-points) to 58 s (bands at 65 k-points) on 16 vCPUs (AMD EPYC), summing to 2.4 min.", "PBEsol+U DFPT permittivity and Born charges with their ground state (20 atoms, 56 k-points, further k-points of its own for the field's response, spin-polarised): 2.4 min on 16 vCPUs (AMD EPYC).", "phonopy, phonon spectrum and thermal properties from given force constants (20 atoms): 4 s on 4 vCPUs (AMD EPYC).", "phonopy, phonon density of states from given force constants (20 atoms): 2 s on 4 vCPUs (AMD EPYC).", "phonopy, phonon dispersion from given force constants (20 atoms): 1 s on 4 vCPUs (AMD EPYC).", "Together these used 40 vCPU-hours."]}}